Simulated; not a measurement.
{"material": "amorphous Ag₆Te₈₇Se₇", "family": "selector and phase-change alloys", "design": {"base": "Te", "second": "Ag", "second_percent": 6, "third": "Se", "third_percent": 7, "fourth": null, "fourth_percent": 0}, "nominal_atomic_percent": {"Ag": 6.0, "Se": 7.0, "Te": 87.0}, "method": "One cell of this glass, which learned potentials quenched from the melt and DFT then relaxed. One cell's values scatter about the glass's. The melts were cooled under a load, which was chosen to bring six trial glasses near their measured densities. So fast a quench leaves more disorder than a real glass has, and the composition may really crystallise or unmix. VASP then calculated the cells in r²SCAN+rVV10 at one k-point, without spin. A cell counts as relaxed if no force is over 0.15 eV/Å. A learned potential proposes how the ions follow a strain or a field, and directions in which it slides are pinned. That can leave one cell's modulus a fifth too high. The moduli are Voigt's averages, an upper bound. Neighbours are counted within 0.4 Å of the sum of their covalent radii but not across four-membered rings, and their means are over the atoms. The mean bond length averages each kind of bond's median. The formation energy is from the elements' crystals and molecules, whose runs had their own cutoff and k-meshes, with no correction. The electrons' responses are plain r²SCAN's. The spectrum is of independent electrons on a finer mesh, with the empty bands raised by HSE06's shift. Tauc's line is fitted where α is 100,000 to 400,000 per cm. The index is at 1550 nm, from that spectrum alone. The index leaves out the defects' absorption, below the Tauc gap or under 0.25 eV in r²SCAN. A nearly gapless cell's index can be a fifth from the others'.", "check_against_measurements": {"summary": "Against measurements on chalcogenide films and glasses, this method's mean error, and its root-mean-square error in a change, were: density 3% low and 4% (32 cases, and 1 with no value); Young's modulus 14% low and 20% (32 cases); index 7% high and 11% (18 cases); dielectric constant κ 4% high and 24% (8 cases, and 2 with no value); Tauc gap 22% low and 29% (27 cases). Over amorphous materials of all sorts, they were 1% high and 2% for 50 bond lengths, and 1% high and 13% for 53 coordination numbers. Between like materials the Tauc gap did no better than predicting no change. There were too few cases to judge dielectric constant κ. No formation energy or thermal conductivity was compared.", "properties": {"density": {"bar": "met", "least_change_taken_as_resolved": "10%"}, "Young's modulus": {"bar": "missed, with an error in a change of 20%, against a bar of 13% and 44% for predicting no change", "least_change_taken_as_resolved": "22%"}, "refractive index": {"bar": "missed, with an error in a change of 11%, against a bar of 3.5% and 22% for predicting no change", "least_change_taken_as_resolved": "13%"}, "mean bond length": {"bar": "missed, with an error in a change of 2.7% among films, against a bar of 2% and 22% for predicting no change", "least_change_taken_as_resolved": "4%"}, "mean coordination number": {"bar": "missed, with an error in a change of 13% (15% among films), against a bar of 10% and 69% for predicting no change", "least_change_taken_as_resolved": "17%"}}, "failed": {"Tauc gap, between like materials": "an error in a change of 29%, against a bar of 9% and 24% for predicting no change"}}, "atoms_in_the_cell": {"Ag": 6, "Se": 7, "Te": 87}, "density_g_per_cm3": 5.963, "youngs_modulus_gpa": 20.965, "mean_coordination": 2.64, "mean_bond_length_angstrom": 2.843, "formation_energy_ev_per_atom": 0.108, "refractive_index": 5.173, "bulk_modulus_gpa": 18.821, "shear_modulus_gpa": 7.975, "hse06_gap_between_levels_at_gamma_ev": 0.279, "failures": ["It gave no response to a field. Its gap in r²SCAN is under 0.25 eV, which is too narrow for a finite field."], "structure_from_the_learned_potential": {"cubic_cell_side_angstrom": 14.809, "positions_angstrom": {"Ag": [[10.974, 7.142, 11.504], [11.91, 2.127, 10.943], [10.824, 11.197, 12.314], [1.763, 6.765, 13.92], [11.45, 0.064, 0.566], [10.247, 10.27, 4.417]], "Se": [[12.52, 2.291, 7.162], [12.567, 8.035, 9.579], [13.331, 13.0, 3.254], [9.837, 8.92, 0.56], [13.715, 4.21, 12.833], [2.227, 14.017, 3.683], [1.209, 1.515, 11.413]], "Te": [[8.368, 4.696, 2.678], [14.188, 10.122, 6.195], [10.36, 1.017, 12.945], [0.201, 8.664, 12.57], [7.402, 13.623, 0.238], [3.234, 0.831, 14.477], [4.691, 7.256, 6.62], [5.655, 3.139, 1.764], [5.102, 13.632, 10.903], [10.578, 11.097, 8.127], [9.773, 0.842, 7.538], [12.167, 12.012, 5.589], [7.632, 4.921, 10.551], [13.761, 0.624, 5.637], [4.572, 6.651, 13.346], [4.258, 5.154, 11.002], [11.286, 14.182, 9.456], [7.762, 2.242, 13.104], [8.866, 8.01, 5.078], [1.652, 2.171, 6.501], [7.309, 5.878, 7.958], [0.914, 14.114, 14.803], [8.277, 6.013, 0.133], [7.28, 11.299, 10.61], [14.131, 1.601, 13.073], [1.508, 5.016, 5.156], [1.669, 7.422, 1.796], [5.77, 7.269, 3.55], [3.296, 4.076, 7.871], [0.29, 1.465, 2.364], [12.734, 2.551, 1.257], [8.545, 12.231, 2.316], [10.608, 4.596, 10.278], [12.447, 6.484, 0.593], [7.363, 8.747, 9.38], [8.027, 1.56, 1.087], [0.226, 5.069, 9.246], [3.399, 9.964, 3.66], [4.463, 12.717, 13.388], [1.893, 3.091, 0.784], [5.033, 3.523, 13.87], [2.405, 8.847, 6.024], [10.526, 6.022, 3.928], [7.131, 1.749, 9.564], [4.001, 13.402, 6.789], [8.513, 11.848, 6.16], [6.499, 8.755, 1.202], [14.626, 13.445, 7.451], [5.724, 3.556, 6.451], [4.661, 1.411, 4.907], [8.254, 7.601, 11.995], [2.161, 14.777, 8.406], [9.396, 13.599, 11.387], [1.311, 4.775, 12.06], [4.363, 13.643, 2.307], [1.543, 12.735, 12.326], [12.721, 10.588, 10.311], [13.961, 9.252, 2.003], [7.357, 0.627, 4.173], [11.121, 10.771, 1.804], [8.612, 2.796, 5.385], [3.905, 8.087, 9.608], [8.362, 10.279, 13.188], [6.543, 9.721, 6.623], [4.056, 9.25, 12.25], [3.932, 9.682, 0.505], [0.821, 10.632, 14.409], [10.645, 4.764, 14.098], [14.103, 2.042, 9.328], [7.338, 14.287, 7.809], [1.237, 11.182, 9.443], [1.126, 7.892, 9.085], [10.413, 14.606, 3.177], [11.361, 2.478, 3.72], [5.48, 11.798, 4.217], [12.262, 8.581, 13.548], [3.933, 5.509, 2.548], [0.808, 11.834, 3.049], [13.418, 8.025, 4.595], [13.883, 5.476, 6.548], [3.869, 11.086, 8.56], [12.448, 12.522, 14.261], [10.742, 8.144, 7.56], [10.798, 5.064, 7.555], [4.569, 1.626, 10.625], [13.557, 13.296, 11.788], [0.032, 5.307, 2.746]]}}, "structure_relaxed_by_dft": {"cubic_cell_side_angstrom": 15.075, "positions_angstrom": {"Ag": [[10.931, 7.115, 11.907], [12.39, 2.688, 11.39], [10.833, 11.773, 12.738], [1.534, 6.818, 14.187], [11.829, 0.065, 0.376], [10.365, 10.702, 4.52]], "Se": [[12.883, 2.522, 7.414], [12.258, 8.304, 9.824], [13.723, 13.306, 3.473], [9.944, 9.127, 0.695], [13.998, 4.0, 13.251], [2.479, 14.32, 3.775], [1.471, 1.485, 11.538]], "Te": [[8.503, 5.032, 2.705], [14.27, 10.209, 6.405], [10.653, 1.323, 13.15], [0.214, 8.969, 12.92], [7.676, 13.858, 0.353], [3.529, 1.176, 14.512], [4.447, 7.547, 6.684], [5.833, 3.176, 2.068], [5.903, 13.646, 10.851], [10.576, 11.43, 8.312], [10.277, 0.726, 7.666], [12.462, 12.169, 5.696], [7.591, 5.039, 10.868], [13.956, 0.828, 5.741], [4.364, 6.787, 13.627], [4.635, 4.94, 11.538], [11.778, 14.328, 9.656], [7.951, 2.486, 13.442], [8.78, 8.51, 5.144], [1.697, 2.354, 6.445], [7.06, 5.993, 8.315], [1.364, 14.374, 14.953], [8.44, 6.275, 0.14], [7.739, 11.386, 10.8], [14.636, 1.019, 12.992], [1.12, 5.062, 5.372], [1.615, 7.272, 1.872], [5.872, 7.444, 3.542], [3.487, 3.874, 7.972], [0.375, 1.345, 2.114], [13.084, 2.483, 1.129], [8.794, 12.459, 2.449], [10.742, 4.74, 10.215], [12.719, 6.679, 0.535], [7.22, 8.853, 9.591], [8.121, 1.543, 1.131], [0.154, 5.13, 9.483], [3.544, 10.092, 3.488], [4.907, 13.209, 13.368], [2.09, 3.171, 0.859], [5.289, 3.737, 14.408], [2.358, 9.151, 5.953], [10.488, 6.608, 3.959], [7.213, 2.011, 9.182], [3.898, 13.168, 7.05], [8.472, 11.996, 6.371], [6.568, 8.796, 1.177], [14.927, 13.902, 7.538], [5.887, 3.351, 6.609], [5.161, 1.112, 5.195], [8.193, 7.759, 12.275], [2.314, 15.039, 8.36], [9.785, 14.245, 11.556], [1.008, 4.856, 12.167], [4.505, 13.868, 2.269], [2.149, 12.784, 12.698], [12.546, 10.787, 10.549], [14.574, 9.295, 2.029], [8.047, 0.517, 4.125], [11.249, 11.073, 1.792], [9.075, 2.801, 5.452], [3.457, 7.924, 9.763], [8.652, 10.383, 13.635], [6.317, 9.835, 6.897], [3.694, 9.21, 12.333], [3.95, 9.659, 0.444], [0.848, 10.728, 15.02], [10.894, 5.002, 14.342], [14.42, 2.13, 9.581], [7.759, 14.538, 7.863], [0.805, 11.307, 9.467], [0.77, 8.044, 9.282], [10.811, 14.938, 3.154], [11.531, 2.6, 3.546], [5.604, 11.952, 3.99], [12.537, 8.724, 13.728], [4.08, 5.441, 2.831], [0.973, 12.154, 3.328], [13.427, 7.971, 4.923], [13.383, 5.527, 6.476], [3.508, 11.279, 9.116], [12.779, 12.735, 14.469], [10.649, 8.595, 7.681], [10.559, 5.312, 7.485], [4.897, 1.52, 10.445], [14.141, 13.298, 12.049], [0.043, 5.134, 2.791]]}}, "run_times": ["melt and quench on the learned potential PET-MAD-S 1.6 (with VASP's single points, to correct its pressure), 6 runs (100 atoms): 3,601 to 6,275 s each on 4 vCPUs (AMD EPYC, Intel Xeon).", "r²SCAN+rVV10 relaxation in VASP, 6 runs (100 atoms): 1,071 to 4,260 s each on 16 vCPUs (AMD EPYC, Intel Xeon).", "a step, with no result, 4 runs: 69 to 152 s each on 16 vCPUs (AMD EPYC, Intel Xeon).", "r²SCAN+rVV10 elastic constants in VASP, 6 runs (100 atoms): 1,348 to 2,783 s each on 16 vCPUs (AMD EPYC, Intel Xeon).", "HSE06 levels in VASP, 4 runs (100 atoms): 230 to 407 s each on 16 vCPUs (AMD EPYC, Intel Xeon).", "r²SCAN optical spectrum in VASP, 4 runs (100 atoms): 455 to 1,159 s each on 16 vCPUs (AMD EPYC, Intel Xeon)."]}